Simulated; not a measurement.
{"formula": "Fe6Ge5", "space_group": "C2/m", "property": "pair of antisites", "of": {"defect": "Fe and Ge on each other's sites", "charge": 0}, "method": {"name": "r²SCAN supercell, relaxed in a fixed cell", "program": "dft", "known_error": "It wasn't checked against measurement; in our tests larger cells changed it by up to 0.52 eV, and may change it by more where the two atoms aren't neighbours or leave their sites."}, "notes": ["Those differ slightly, which adds to the error of any difference between the runs, and can by itself fail a check.", "Two nearby atoms of unlike elements, from among Fe and Ge, were exchanged in a ferromagnetic supercell of 88 atoms that repeats every 10.5 Å, and all atoms were relaxed in the fixed cell.", "An element's sites are numbered in the order in which the structure lists them.", "The remaining notes are on the crystal's structure and ground state.", "r²SCAN puts the magnetic metals Cr, Fe and Co too low in energy beside many of their compounds, so one that has been made can seem unstable, most of all where that element is among its competing phases.", "r²SCAN can give a metal moments that are too large, or that the real one lacks, and can choose the wrong order."], "structure": {"cell": {"a": 9.848, "b": 7.941, "c": 7.772, "beta": 107.58}, "sites": [["Fe", "4e", 0.25, 0.25, 0], ["Fe", "4g", 0, 0.2514, 0], ["Fe", "4i", 0.0634, 0, 0.7728], ["Fe", "4i", 0.387, 0, 0.52], ["Fe", "8j", 0.1988, 0.247, 0.3231], ["Ge", "4i", 0.1386, 0, 0.5018], ["Ge", "4i", 0.151, 0, 0.1108], ["Ge", "4i", 0.346, 0, 0.8849], ["Ge", "8j", 0.0603, 0.3024, 0.7123]], "relaxed_in": "r²SCAN", "starting_structure": "a calculated one from the Materials Project"}, "values": {"energy_to_exchange_two_nearby_atoms_eV": 0.72}, "ground_state": {"method": "r²SCAN", "program": "dft", "energy_above_hull_meV_per_atom": 103, "magnetic_order": "ferromagnetic"}, "notes_on_the_results": {"notes": ["The cheapest pair that stays exchanged is Fe4–Ge1 (2.41 Å), whose exchange takes 0.72 eV.", "The mean distance to the atoms that were nearest to each site goes from 2.50 to 2.60 Å with Ge on Fe4's site (4 Fe and 4 Ge, which end at 2.33 to 2.79 Å) and from 2.54 to 2.57 Å with Fe on Ge1's site (6 Fe and 1 Ge, which end at 2.33 to 2.87 Å). Those atoms are each site's nearest before the swap, and needn't be so afterwards.", "The exchanged atoms' moments: Fe +2.8 μB, against +2.4 on its own site. Each is counted in a sphere whose size follows the atom's shortest bond, so part of a change can come from that. It changes the crystal's net moment by −2.55 μB.", "One Ge lies 7.4 Å away, about as far as the supercell reaches, yet its bond to one Ge, which is 4.7 Å from the defect, goes from 2.72 to 2.83 Å. So the distortion may be that of the defect and its copies together, and a lone one's may differ. A learned potential (PET-OMat) gave DFT its first guesses, and found no other low minimum by pushing the atoms around this pair, leaving aside any in which it goes back. Also relaxed: Fe5–Ge1 (2.57 Å), 0.44 eV higher; Fe5–Ge2 (2.51 Å), 0.48 eV higher; Fe5–Ge1 (2.67 Å), 0.60 eV higher; Fe2–Ge2 (2.48 Å), 0.70 eV higher; Fe5–Ge3 (2.53 Å), 0.80 eV higher; Fe4–Ge2 (3.32 Å), 0.82 eV higher; Fe5–Ge4 (2.50 Å), 0.93 eV higher; Fe4–Ge3 (2.98 Å), 0.93 eV higher; Fe5–Ge4 (2.52 Å), 0.97 eV higher; Fe3–Ge2 (2.54 Å), 1.00 eV higher; Fe1–Ge3 (2.48 Å), 1.02 eV higher; Fe3–Ge2 (2.51 Å), 1.10 eV higher; and 5 more. That comparison is only on the relaxation's coarser k-points. Fe1–Ge4 (2.48 Å), Fe2–Ge4 (2.51 Å) and Fe3–Ge4 (2.44 Å) don't count, since on relaxing one of the two atoms goes back to its own site. Further pairs were relaxed only with that potential, which puts Fe1–Ge2 (2.48 Å), Fe4–Ge4 (2.46 Å), Fe4–Ge4 (2.56 Å) and 7 more higher, though it can misrank them."]}, "run_times": {"this_property": ["The learned potential PET-OMat, relaxations of a supercell with an antisite pair, 2 runs (88 atoms): 35 s (5 defect positions) and 2.0 min (26 defect positions) on 16 vCPUs.", "r²SCAN relaxation in a fixed cell, with its SCF unconverged, 3 runs (88 atoms, 18 k-points, spin-polarised): 68 to 71 min each on 16 vCPUs (AMD EPYC), summing to 3.5 h.", "r²SCAN relaxation in a fixed cell, 3 runs (88 atoms, 18 k-points, spin-polarised): from 96 min (4 steps) to 3.3 h (7 steps) on 32 vCPUs (AMD EPYC), summing to 7.7 h.", "r²SCAN single point, 23 runs (spin-polarised): from 22 s (22 atoms, 72 k-points) to 24 min (88 atoms, 18 k-points) on 16 vCPUs, summing to 2.5 h.", "r²SCAN single point, 5 runs (88 atoms, 120 k-points, spin-polarised): 9.4 to 24 min each on 32 vCPUs, summing to 82 min.", "r²SCAN relaxation in a fixed cell, 20 runs (88 atoms, 18 k-points, spin-polarised): from 6.2 min (5 steps) to 23 min (19 steps) on 16 vCPUs, summing to 3.8 h.", "Together these used 446 vCPU-hours.", "Its runs, timed or not, include those on the perfect crystal."]}}